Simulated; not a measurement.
{"material": "amorphous LaAlO₃", "defect": "W in place of Al", "method": "These results are calculated by density functional theory, in the hybrid HSE06 unless a key names another functional. The film is modelled by 6 periodic cells, with no surface, which were chosen from 8 for a low energy and a wide gap. First the learned potential PET-MAD-S 1.6 quenched them from the melt at about 60 K/ps, with springs to keep hot anions from pairing. r²SCAN then aged each by keeping whichever of over 100 local disturbances lowered it, and r²SCAN+rVV10 relaxed it to zero stress. Plain r²SCAN then relaxed its atoms once more. Each site is a random Al atom of a cell. The film only relaxes about the defect, and isn't melted or annealed with it, so an impurity that was there during growth may be bonded otherwise. Our plane-wave PAW DFT code relaxed each charge at fixed volume and spin, first in r²SCAN (500 eV) from distorted starts and from the neighbouring charges' structures, and then in HSE06 (450 eV) from the best of those, at the k-point (¼, ¼, ¼), with Γ too for the band edges. Spin–orbit coupling and zero-point motion are left out. Charged cells have Kumagai and Oba's correction, and vertical levels that of Gake et al., both in our own code, with the film's dielectric constants from perturbation theory in r²SCAN, at Γ in one to three of its cells.", "known_error": "In our tests, mostly on vacancies, H and main-group guests in oxides and nitrides, a site's thermodynamic level in HSE06 moved by 0.05 eV in VASP at the same structures (root mean square), by 0.2 in a cell four times as large, and by 0.2 with 60% more starts, which moved a mean of six sites by 0.1. Most hardly moved, and a few by 1 eV or more. Those starts moved HSE06's vertical levels by 0.4 eV, and formation energies in both HSE06 and r²SCAN by 0.2, apart from two sites in Si₃N₄. Where we compared them, HSE06's gaps of such cells lay from about 1.5 eV under measured ones (SiO₂ and AlN) to about 1 over (Nb₂O₅), so whether a level near an edge is in a real film's gap isn't settled.", "check_against_measurements": "In HSE06, eleven vertical levels in amorphous oxides were 0.9 eV from measured absorption, photoemission and detrapping energies (root mean square), which misses our bar of 0.6, though an absorption also has the attraction that these leave out. The error in a change was 1.2 eV, against 2.1 for predicting none. HSE06's thermodynamic levels in two silicate glasses failed against redox potentials in melts: under 80% of pairs were in order, and changes were worse than predicting none. A melt compensates each charge and these cells don't, and the errors follow the defect's charge, by about 1 eV for each unit.", "definitions": "A level is the Fermi level at which two relaxed charges are equal in energy, whatever barrier lies between them. A vertical level keeps the atoms of its first charge, and has no attraction between electron and hole. Each method's edges are its own highest filled and lowest empty levels of the same cell with nothing added. They can be tail states, and they and the film's own traps can lie on the miscoordinated atoms that a fast quench leaves. U is the level at which a charge gains an electron less that at which it loses one. It is given only at sites where every carrier is on or beside the defect, and the spin on the W changes in both steps with no bond between anions made or broken, so its mean needn't be the difference of the mean levels. A carrier counts as spread if under about half of it lies in a sphere of 15 atoms' volume. So small a cell can't hold a shallow, hydrogen-like state. A state with no unpaired electron is spin-restricted. Each method has its own state of each charge, which is the lowest that it found, except that one with a spread carrier has to be 0.7 eV lower to count, and one with a carrier trapped elsewhere 0.5 eV. Charges that weren't tried can be lower, as the film itself can trap further carriers. A bond is any contact within 0.45 Å of the covalent radii's sum that no third atom bridges at over 80°. Formation energies have the Fermi level at the method's own valence edge, and exchange atoms with bcc W and fcc Al. They leave out what the glass itself gained, where undoing the defect shows a gain. If the W held all the change, its formal valence would be the charge plus 3. An atom's spin or share is that in its Voronoi cell.", "charges_tried": ["+3", "+2", "+1", "0", "−1"], "site": "3 of 6", "place_angstrom": [0.33, 8.42, 3.4], "bonds_of_the_Al_that_was_there_in_r2scan": "O at 1.72, O at 1.76, O at 1.81, O at 1.83 Å", "the_host_cells_atoms_by_number_of_bonds_in_r2scan": {"Al": {"4": 19, "5": 2}, "La": {"6": 5, "7": 14, "8": 1, "9": 1}, "O": {"3": 23, "4": 38, "5": 2}}, "structure_before_relaxing_made_from_the_r2scan_host": {"lattice_angstrom": [[11.332, 0.289, -0.009], [0.288, 11.696, -0.043], [-0.014, -0.048, 11.391]], "positions_angstrom": {"Al1": [4.22, 6.89, 7.41], "Al2": [6.36, 9.76, 7.39], "Al3": [9.14, 10.61, 2.64], "Al4": [6.61, 5.69, 11.42], "Al5": [6.02, 2.15, 4.17], "Al6": [5.39, 3.03, 1.18], "Al7": [9.27, 9.07, 5.25], "Al8": [6.73, 0.78, 8.24], "Al9": [10.69, 9.24, 0.41], "Al10": [2.46, 10.74, 2.76], "Al11": [7.41, 11.11, 5.25], "Al12": [1.83, 2.21, 9.28], "Al13": [9.64, 5.77, 4.71], "Al14": [2.27, 3.76, 0.57], "Al15": [2.52, 9.67, 0.08], "Al16": [8.37, 2.14, 6.21], "Al17": [7.69, 10.4, 10.29], "Al18": [1.83, 5.72, 2.81], "Al19": [10.42, 1.6, 8.35], "Al20": [4.08, 7.48, 1.73], "La21": [7.16, 7.53, 2.71], "La22": [0.74, 7.24, 6.71], "La23": [10.28, 5.28, 1.05], "La24": [4.07, 8.84, 4.82], "La25": [1.41, 10.44, 8.62], "La26": [11.18, 1.09, 0.65], "La27": [5.16, 8.24, 10.09], "La28": [1.58, 6.44, 10.12], "La29": [5.7, 11.02, 2.06], "La30": [7.32, 6.85, 6.57], "La31": [8.86, 7.44, 9.9], "La32": [4.57, 4.0, 8.62], "La33": [3.71, 0.55, 6.22], "La34": [1.33, 3.65, 6.16], "La35": [4.19, 0.34, 10.24], "La36": [10.05, 4.83, 7.87], "La37": [11.36, 0.13, 5.2], "La38": [4.44, 5.01, 4.81], "La39": [2.5, 2.06, 3.14], "La40": [8.19, 2.7, 10.36], "La41": [8.75, 2.63, 3.09], "O42": [0.9, 5.41, 8.15], "O43": [11.14, 5.66, 5.6], "O44": [5.4, 5.62, 7.05], "O45": [6.68, 6.4, 9.81], "O46": [0.99, 8.23, 8.74], "O47": [1.59, 5.32, 1.06], "O48": [2.4, 3.65, 10.2], "O49": [7.17, 2.9, 5.22], "O50": [5.68, 11.31, 8.11], "O51": [2.44, 10.52, 6.48], "O52": [1.12, 2.66, 1.25], "O53": [5.78, 10.42, 5.69], "O54": [2.11, 4.34, 3.9], "O55": [7.66, 9.73, 2.36], "O56": [4.38, 2.38, 4.61], "O57": [1.89, 9.23, 3.41], "O58": [7.91, 9.44, 6.34], "O59": [3.21, 10.84, 1.17], "O60": [9.77, 1.91, 5.15], "O61": [5.22, 8.37, 7.45], "O62": [3.37, 9.92, 9.95], "O63": [4.96, 8.77, 2.56], "O64": [3.75, 3.53, 1.46], "O65": [8.91, 7.47, 4.58], "O66": [0.89, 0.22, 2.89], "O67": [9.0, 2.55, 7.82], "O68": [10.5, 9.46, 2.22], "O69": [1.67, 1.52, 5.32], "O70": [3.71, 6.55, 9.04], "O71": [6.22, 3.98, 11.37], "O72": [3.38, 6.54, 3.02], "O73": [3.4, 4.09, 6.66], "O74": [10.83, 7.5, 11.33], "O75": [9.23, 0.47, 2.06], "O76": [9.17, 9.74, -0.37], "O77": [10.13, 1.41, 10.04], "O78": [1.7, 0.75, 10.23], "O79": [11.07, 11.86, 7.42], "O80": [11.04, 9.12, 5.07], "O81": [8.59, 5.1, 5.97], "O82": [5.89, 6.99, 4.61], "O83": [8.08, 6.33, 0.85], "O84": [9.42, 4.93, 10.08], "O85": [7.49, 0.6, 6.64], "O86": [9.46, 3.07, 0.93], "O87": [0.76, 9.86, 11.37], "O88": [0.43, 2.48, 8.23], "O89": [7.25, 9.23, 8.97], "O90": [6.58, 0.5, 3.95], "O91": [6.18, 2.37, 8.69], "O92": [3.1, 7.04, 6.08], "O93": [3.8, 11.29, 3.76], "O94": [7.56, 0.32, 9.71], "O95": [3.06, 8.03, 0.41], "O96": [5.42, 6.73, 0.87], "O97": [9.02, 10.65, 4.44], "O98": [5.25, 1.35, 0.69], "O99": [0.45, 6.73, 3.13], "O100": [9.46, 4.92, 3.2], "O101": [3.29, 1.79, 8.36], "O102": [9.52, 7.13, 7.76], "O103": [6.15, 10.3, -0.23], "O104": [6.32, 3.06, 2.68], "W105": [0.33, 8.42, 3.4]}}, "gap_in_hse06_ev": 5.32, "gap_in_r2scan_ev": 4.25, "levels": [{"charges": "+3/+2", "above_valence_edge_in_hse06_ev": 2.3, "below_conduction_edge_in_hse06_ev": 3.02, "above_valence_edge_in_r2scan_ev": 1.69}, {"charges": "+2/+1", "above_valence_edge_in_hse06_ev": 2.91, "below_conduction_edge_in_hse06_ev": 2.41, "above_valence_edge_in_r2scan_ev": 2.23}, {"charges": "+1/0", "above_valence_edge_in_hse06_ev": 3.28, "below_conduction_edge_in_hse06_ev": 2.04, "above_valence_edge_in_r2scan_ev": 2.48}, {"charges": "0/−1", "above_valence_edge_in_hse06_ev": 3.77, "below_conduction_edge_in_hse06_ev": 1.56, "above_valence_edge_in_r2scan_ev": 3.01}], "vertical_levels": [{"from_charge": "+3", "to_charge": "+2", "above_valence_edge_in_hse06_ev": 4.07, "below_conduction_edge_in_hse06_ev": 1.26}, {"from_charge": "+2", "to_charge": "+3", "above_valence_edge_in_hse06_ev": 0.98, "below_conduction_edge_in_hse06_ev": 4.34}, {"from_charge": "+2", "to_charge": "+1", "above_valence_edge_in_hse06_ev": 4.55, "below_conduction_edge_in_hse06_ev": 0.77}, {"from_charge": "+1", "to_charge": "+2", "above_valence_edge_in_hse06_ev": 0.91, "below_conduction_edge_in_hse06_ev": 4.41}, {"from_charge": "+1", "to_charge": "0", "above_valence_edge_in_hse06_ev": 5.04, "below_conduction_edge_in_hse06_ev": 0.29}, {"from_charge": "0", "to_charge": "+1", "above_valence_edge_in_hse06_ev": 1.36, "below_conduction_edge_in_hse06_ev": 3.97}, {"from_charge": "0", "to_charge": "−1", "above_valence_edge_in_hse06_ev": 4.97, "below_conduction_edge_in_hse06_ev": 0.35}, {"from_charge": "−1", "to_charge": "0", "above_valence_edge_in_hse06_ev": 2.54, "below_conduction_edge_in_hse06_ev": 2.78}], "u_by_charge_in_hse06_ev": {"+2": 0.61, "+1": 0.37, "0": 0.49}, "states_in_hse06": [{"charge": "+3", "unpaired_electrons": 0, "lowest_of_the_charges_tried_at_fermi_levels": "below 2.30 eV", "formation_energy_in_r2scan_ev": 0.0, "correction_included_in_hse06_ev": 1.33, "bonds_of_the_added_W": "O at 1.79, O at 1.79, O at 1.82, O at 1.91, O at 1.98 Å", "other_minima": [{"uncorrected_energy_over_this_in_hse06_ev": 0.25, "unpaired_electrons": 0}], "unpaired_electrons_tried_in_either_method": [0], "starts": {"HSE06": 2, "r²SCAN": 9}, "largest_force_ev_per_angstrom": 0.041, "relaxed_positions_of_atoms_that_moved_over_0.15_angstrom": {"Al3": [8.61, 11.25, 3.17], "Al4": [6.77, 5.8, 11.39], "Al7": [9.32, 9.05, 5.72], "Al11": [7.37, 11.08, 5.5], "Al13": [9.78, 6.16, 4.6], "Al14": [2.36, 3.56, 0.42], "Al18": [2.11, 5.45, 2.47], "La21": [7.26, 7.75, 2.64], "La22": [0.87, 7.55, 6.84], "La23": [10.25, 5.37, 0.9], "La24": [4.16, 8.92, 4.94], "La30": [7.28, 6.84, 6.39], "La31": [8.98, 7.65, 9.56], "La32": [4.52, 3.9, 8.51], "La34": [1.28, 3.77, 5.96], "La36": [10.12, 4.68, 8.03], "La37": [11.17, 0.29, 5.13], "La41": [8.82, 2.98, 3.19], "O42": [0.76, 5.53, 7.93], "O43": [11.4, 6.88, 4.71], "O45": [6.89, 6.55, 9.79], "O46": [1.12, 8.27, 8.94], "O47": [1.58, 5.08, 0.81], "O48": [2.48, 3.55, 10.07], "O51": [2.5, 10.36, 6.47], "O52": [1.34, 2.38, 1.15], "O53": [5.66, 10.57, 5.77], "O55": [7.65, 10.01, 2.44], "O56": [4.47, 2.19, 4.55], "O57": [1.87, 9.03, 3.38], "O58": [7.68, 9.45, 6.4], "O60": [9.73, 2.09, 5.25], "O65": [8.86, 7.71, 4.53], "O68": [10.51, 9.06, 2.23], "O71": [6.31, 4.08, 11.46], "O72": [3.55, 6.34, 2.84], "O73": [3.32, 4.01, 6.52], "O74": [10.81, 7.48, 11.12], "O75": [9.38, 0.68, 2.5], "O80": [11.11, 9.32, 5.04], "O81": [9.17, 5.37, 6.03], "O82": [6.02, 6.9, 4.55], "O85": [7.41, 0.67, 6.75], "O87": [0.72, 9.84, 11.52], "O90": [6.85, 0.48, 3.99], "O96": [5.55, 6.89, 0.76], "O97": [9.04, 10.69, 4.81], "O99": [0.85, 6.74, 2.45], "O100": [9.67, 5.17, 3.2], "O102": [9.76, 8.05, 7.19], "W105": [0.3, 8.1, 3.47]}}, {"charge": "+2", "unpaired_electrons": 1, "carriers": "on or beside the defect", "lowest_of_the_charges_tried_at_fermi_levels": "above 2.30 eV and below 2.91 eV", "formation_energy_in_r2scan_ev": 1.69, "correction_included_in_hse06_ev": 0.71, "bonds_of_the_added_W": "O at 1.78, O at 1.83, O at 1.93, O at 1.94, O at 2.19 Å", "atoms_with_most_spin": [{"atom": "W105", "spin": 0.72}], "unpaired_electrons_tried_in_either_method": [1], "starts": {"HSE06": 1, "r²SCAN": 11}, "largest_force_ev_per_angstrom": 0.029, "relaxed_positions_of_atoms_that_moved_over_0.15_angstrom": {"Al3": [8.62, 11.18, 3.06], "Al5": [6.14, 2.05, 4.12], "Al7": [9.41, 8.98, 5.78], "Al9": [10.63, 9.22, 0.23], "Al11": [7.42, 11.02, 5.41], "Al13": [9.87, 5.89, 4.64], "La21": [7.24, 7.71, 2.6], "La22": [0.87, 7.23, 6.77], "La23": [10.23, 5.32, 0.86], "La29": [5.55, 11.01, 2.04], "La30": [7.24, 6.86, 6.42], "La31": [8.9, 7.55, 9.59], "La41": [8.83, 2.9, 3.14], "O42": [0.78, 5.45, 8.24], "O45": [6.78, 6.53, 9.81], "O51": [2.58, 10.44, 6.47], "O55": [7.62, 9.95, 2.38], "O56": [4.49, 2.12, 4.5], "O57": [1.68, 9.15, 3.35], "O58": [7.73, 9.41, 6.33], "O65": [9.47, 7.7, 4.36], "O68": [10.45, 9.3, 2.04], "O73": [3.53, 4.0, 6.56], "O74": [10.78, 7.49, 11.13], "O75": [9.31, 0.65, 2.34], "O76": [9.1, 9.67, -0.52], "O80": [11.19, 9.3, 5.32], "O81": [8.71, 5.3, 5.84], "O82": [6.11, 6.9, 4.49], "O84": [9.32, 5.04, 9.87], "O90": [6.87, 0.4, 3.92], "O93": [3.7, 11.16, 3.77], "O97": [9.09, 10.58, 4.69], "O98": [5.1, 1.38, 0.74], "O99": [0.58, 6.67, 3.33], "O100": [9.7, 5.05, 3.13], "O102": [9.64, 7.81, 7.2], "W105": [-0.09, 8.37, 3.51]}}, {"charge": "+1", "unpaired_electrons": 2, "carriers": "on or beside the defect", "lowest_of_the_charges_tried_at_fermi_levels": "above 2.91 eV and below 3.28 eV", "formation_energy_in_r2scan_ev": 3.93, "correction_included_in_hse06_ev": 0.29, "bonds_of_the_added_W": "O at 1.80, O at 1.90, O at 1.95, O at 2.05 Å", "atoms_with_most_spin": [{"atom": "W105", "spin": 1.46}, {"atom": "O57", "spin": 0.13, "from_the_added_atom_angstrom": 1.9, "bonds": "Al at 1.78, W at 1.90, La at 2.58 Å"}, {"atom": "O80", "spin": 0.13, "from_the_added_atom_angstrom": 2.0, "bonds": "Al at 1.80, W at 2.05, La at 2.54, La at 2.73 Å"}, {"atom": "O68", "spin": 0.11, "from_the_added_atom_angstrom": 1.9, "bonds": "Al at 1.86, Al at 1.87, W at 1.95 Å"}], "other_minima": [{"uncorrected_energy_over_this_in_hse06_ev": 0.21, "unpaired_electrons": 0}], "unpaired_electrons_tried_in_either_method": [0, 2], "starts": {"HSE06": 3, "r²SCAN": 18}, "largest_force_ev_per_angstrom": 0.026, "relaxed_positions_of_atoms_that_moved_over_0.15_angstrom": {"Al18": [1.96, 5.51, 2.68], "O52": [1.22, 2.52, 1.23], "O57": [1.95, 9.22, 3.63], "O68": [10.34, 9.45, 2.16], "O99": [0.5, 6.54, 2.96], "W105": [0.32, 8.29, 3.31]}}, {"charge": "0", "unpaired_electrons": 1, "carriers": "on or beside the defect", "lowest_of_the_charges_tried_at_fermi_levels": "above 3.28 eV and below 3.77 eV", "formation_energy_in_r2scan_ev": 6.41, "bonds_of_the_added_W": "O at 1.79, O at 1.83, O at 1.93, La at 3.80 Å", "atoms_with_most_spin": [{"atom": "W105", "spin": 0.8}], "other_minima": [{"uncorrected_energy_over_this_in_hse06_ev": 0.09, "unpaired_electrons": 3}, {"uncorrected_energy_over_this_in_hse06_ev": 0.25, "unpaired_electrons": 3}], "unpaired_electrons_tried_in_either_method": [1, 3], "starts": {"HSE06": 3, "r²SCAN": 18}, "largest_force_ev_per_angstrom": 0.027, "relaxed_positions_of_atoms_that_moved_over_0.15_angstrom": {"Al7": [9.36, 9.15, 5.5], "Al9": [10.67, 9.24, 0.25], "Al18": [1.93, 5.51, 2.68], "La25": [1.4, 10.35, 8.5], "O46": [1.13, 8.14, 8.7], "O47": [1.55, 5.19, 0.98], "O51": [2.57, 10.48, 6.42], "O52": [1.26, 2.51, 1.22], "O65": [9.03, 7.57, 4.68], "O68": [10.42, 9.47, 2.08], "O79": [11.24, 12.03, 7.45], "O80": [10.92, 9.49, 6.14], "O98": [5.1, 1.35, 0.72], "O99": [0.4, 6.46, 2.96], "O102": [9.36, 7.08, 7.83], "W105": [0.54, 8.25, 2.94]}}, {"charge": "−1", "unpaired_electrons": 2, "carriers": "on or beside the defect", "lowest_of_the_charges_tried_at_fermi_levels": "above 3.77 eV", "formation_energy_in_r2scan_ev": 9.41, "correction_included_in_hse06_ev": -0.06, "bonds_of_the_added_W": "O at 1.86, O at 1.92, O at 1.95 Å", "atoms_with_most_spin": [{"atom": "W105", "spin": 1.54}, {"atom": "O57", "spin": 0.13, "from_the_added_atom_angstrom": 1.9, "bonds": "Al at 1.78, W at 1.92, La at 2.45, La at 3.03 Å"}, {"atom": "O68", "spin": 0.11, "from_the_added_atom_angstrom": 1.9, "bonds": "Al at 1.81, Al at 1.82, W at 1.95 Å"}], "other_minima": [{"uncorrected_energy_over_this_in_hse06_ev": 0.33, "unpaired_electrons": 0}, {"uncorrected_energy_over_this_in_hse06_ev": 0.73, "unpaired_electrons": 4}], "unpaired_electrons_tried_in_either_method": [0, 2, 4], "starts": {"HSE06": 3, "r²SCAN": 17}, "largest_force_ev_per_angstrom": 0.042, "relaxed_positions_of_atoms_that_moved_over_0.15_angstrom": {"Al7": [9.36, 9.16, 5.47], "Al9": [10.68, 9.24, 0.21], "O46": [1.19, 8.11, 8.64], "O52": [1.24, 2.52, 1.23], "O57": [2.0, 9.35, 3.77], "O65": [9.03, 7.57, 4.67], "O68": [10.35, 9.55, 1.96], "O76": [9.14, 9.71, -0.53], "O79": [11.23, 12.02, 7.45], "O80": [10.9, 9.47, 6.19], "O87": [0.71, 9.89, 11.1], "O93": [3.85, 11.41, 3.68], "O102": [9.34, 7.06, 7.81], "W105": [0.53, 8.48, 2.92]}}]}